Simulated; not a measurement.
{"formula": "Ag3SbS3", "space_group": "R3c", "property": "orbital make-up of the electronic states", "method": {"name": "r²SCAN, with Löwdin's projections of the states", "program": "our DFT code", "known_error": "In our tests on 61 crystals, our DFT code and VASP agreed within 0.05 eV on a centre and 1 point on a share nine times in ten, but another choice of orbitals often changes a share by 10 to 60% of itself, and typically moves a centre by 0.1 eV, or by 0.3 for an early metal's d and 0.7 for a metal's p."}, "notes": ["Our DFT code projects the states on free atoms' orbitals, made orthogonal by Löwdin's method, and our own script averages over energy, so counts and shares are approximate.", "A shell's centre is the mean energy of the middle 80% of its filled states, over all its element's atoms, and its marks are the means around their 10% and 90% points. Its count includes its share of the bonds, so a formally empty shell has one too.", "Energies are from the valence-band top, and states are counted down to −12 eV, or −17 for Sb 5s, Sb 5p and S 3p. A shell may have gaps between its marks, so its centre is a mean and needn't be a level. Weight in a distant band can pull a mark far out, and the centre too.", "The shares of the highest filled and the lowest empty state are means over any states that are degenerate with them. Those within 0.3 eV can differ, since a flatter band nearby can outweigh that state.", "The rest of the states lies in shells that aren't named, such as most elements' outer s, or in no orbital, as between the atoms. Most metals' empty p shells aren't projected on, so their neighbours' counts and shares take in part of that weight.", "These states are calculated without spin–orbit coupling, which would split Sb 5p.", "The remaining notes are on the crystal's structure and ground state.", "A real form can lie above another if it is made at high pressure or temperature. DFT can also misrank two forms, as r²SCAN puts rutile above anatase, and hcp Co above bcc.", "r²SCAN puts Cu's and Ag's filled d levels too high, so such a compound's gap is typically 0.6 to 1.1 eV too narrow, and can close."], "caution": "The crystal's structure or ground state is in some doubt; see the notes after the results.", "structure": {"cell": {"a": 10.931, "c": 9.261}, "sites": [["Ag", "18b", 0.0415, 0.4139, 0], ["Sb", "6a", 0, 0, 0.1333], ["S", "18b", 0.2135, 0.441, 0.6656]], "relaxed_in": "r²SCAN", "starting_structure": "a measured one from the Crystallography Open Database"}, "values": {"filled_shells": {"Ag 4d": {"electrons_per_atom": 9.8, "centre_eV": -3.92, "lower_mark_eV": -5.2, "upper_mark_eV": -2.4}, "Sb 5s": {"electrons_per_atom": 1.8, "centre_eV": -9.14, "lower_mark_eV": -14.5, "upper_mark_eV": -2.5}, "Sb 5p": {"electrons_per_atom": 2.5, "centre_eV": null, "lower_mark_eV": null, "upper_mark_eV": -1.6}, "S 3p": {"electrons_per_atom": 4.8, "centre_eV": -3.58, "lower_mark_eV": -6.2, "upper_mark_eV": -1.2}}, "shares_within_0.3_eV_of_the_valence_band_top_percent": {"S 3p": 61, "Ag 4d": 24, "Sb 5p": 3, "Sb 5s": 2, "the rest": 10}, "shares_within_0.3_eV_of_the_conduction_band_bottom_percent": {"Sb 5p": 38, "S 3p": 20, "Ag 4d": 3, "Sb 5s": 1, "the rest": 37}, "shares_of_the_highest_filled_state_percent": {"S 3p": 63, "Ag 4d": 23, "Sb 5p": 3, "Sb 5s": 2, "the rest": 9}, "shares_of_the_lowest_empty_state_percent": {"Sb 5p": 39, "S 3p": 19, "Ag 4d": 4, "Sb 5s": 1, "the rest": 36}}, "ground_state": {"method": "r²SCAN", "program": "our DFT code", "energy_above_hull_meV_per_atom": 9, "magnetic_order": "none"}, "notes_on_the_results": {"notes": ["Part of Sb 5p lies far down, among the s bands, which pull its lower mark down to −11.7 eV, and can pull its centre too, which comes out at −4.66 eV, so neither is given as a value.", "The remaining notes are on the crystal's structure and ground state.", "Its cell's c ends 6% longer than in the measured structure from which it began, which is beyond the usual error.", "The crystal lies 9 meV per atom above another structure of this formula, a measured one (COD 9009268) in space group P2_1/c."]}, "run_times": {"this_property": ["Our DFT code, r²SCAN single point with density of states (14 atoms, 4×4×4 k-mesh, 9×9×9 k-mesh for the density of states): 26 s on 16 vCPUs (AMD EPYC)."]}}